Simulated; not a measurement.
{"formula": "BaCuZnSi2", "space_group": "I-4m2", "property": "Bader charges", "method": {"name": "r²SCAN, with Bader's analysis of the density", "program": "our DFT code", "known_error": "In our tests on over 100 crystals, our DFT code's and VASP's mean charges of an element differed by 0.01 e in the median, and by about 0.3 e at most, in perchlorates, where our DFT code's match a calculation with all the electrons."}, "notes": ["A Bader charge is not an oxidation state: in a salt it's usually smaller, and in an alloy it also counts how the atoms share the space.", "Our own script averages the atoms' charges, and gives any maximum of the density on a bond between two like atoms of a non-metal or metalloid to those atoms.", "Electrons between the atoms, as in an electride, count as an atom's unless the density has a maximum there."], "structure": {"cell": {"a": 4.382, "c": 10.179}, "sites": [["Ba", "2a", 0, 0, 0], ["Cu", "2c", 0, 0.5, 0.25], ["Zn", "2d", 0, 0.5, 0.75], ["Si", "4e", 0, 0, 0.3779]], "relaxed_in": "r²SCAN", "starting_structure": "a calculated one from the Alexandria database"}, "values": {"mean_charges_e": {"Ba": 1.19, "Cu": -0.16, "Zn": 0.11, "Si": -0.57}, "mean_basin_volumes_Å3": {"Ba": 23.7, "Cu": 16.0, "Zn": 15.7, "Si": 21.2}}, "ground_state": {"method": "r²SCAN", "program": "our DFT code", "energy_above_hull_meV_per_atom": 49, "magnetic_order": "none"}, "run_times": {"this_property": ["Our DFT code, r²SCAN single point with Bader charges (5 atoms, 864 k-points): 17 s on 4 vCPUs (AMD EPYC)."]}}